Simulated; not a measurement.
{"formula": "KH3Se2O6", "space_group": "Pbcn", "property": "the band gap in LAK, TASK, mTASK or HLE17, semilocal stand-ins for a hybrid", "method": {"name": "a meta-GGA made for gaps, starting from the crystal as relaxed in r²SCAN+rVV10", "program": "VASP 6.6.1", "settings": {"functional": "HLE17"}, "run_in": "HLE17", "in_general": "Each meta-GGA is self-consistent on the ground state's structure and magnetic order, without spin–orbit coupling. Against measured gaps, our mean signed errors for s–p semiconductors and for insulators over 4.5 eV were: TASK +0.1 and −0.5 eV, mTASK +0.4 and +0.5, LAK −0.2 and −2.4, HLE17 −0.3 and −1.7, and r²SCAN −0.6 and −2.5. All were low for oxides with empty d shells, and TASK averaged −0.7 in oxides and fluorides. VASP gives the levels, and our own scripts find the band edges. Any check in GPAW calls Libxc through a wrapper of our own for LAK and HLE17, and makes some of its PAW files afresh.", "caveats": ["HLE17's authors scaled its exchange and correlation empirically, partly to match semiconductors' measured band gaps, and this crystal may have been among those used.", "In the real crystal, the H of each of the shortest hydrogen bonds lies in one of two places at random. Here it lies midway between them."]}, "structure": {"cell": {"a": 15.927, "b": 6.075, "c": 6.246}, "sites": [["K", "4c", 0, 0.1815, 0.25], ["H", "4c", 0, 0.62, 0.25], ["H", "8d", 0.1751, 0.0649, 0.5356], ["Se", "8d", 0.1505, 0.3208, 0.7971], ["O", "8d", 0.0638, 0.3894, 0.6443], ["O", "8d", 0.1124, 0.1091, 0.9359], ["O", "8d", 0.2103, 0.1889, 0.5973]], "relaxed_in": "r²SCAN+rVV10", "starting_structure": "a calculated one from the Materials Project"}, "values": {"band_gap_in_HLE17_in_eV": 5.19, "excess_of_the_least_direct_gap_over_the_band_gap_in_HLE17_in_eV": 0}, "notes_on_the_results": {"notes": ["Band gap in HLE17, by VASP, on the structure that r²SCAN+rVV10 gave: 5.19 eV, direct, at Γ.", "Band gap in r²SCAN+rVV10 itself, by our DFT code in the ground state: 5.02 eV, direct, at Γ."]}, "run_times": {"this_calculation": ["VASP, HLE17 ground state and band-edge search (48 atoms, 18 k-points): 24 min on 16 vCPUs (AMD EPYC)."]}}